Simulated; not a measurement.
{"formula": "Ca2IrCdN", "space_group": "P4/mmm", "property": "relaxed structure and formation energy", "method": {"name": "r²SCAN", "program": "dft", "known_error": "On compounds other than oxides and halides in our tests, it missed measured formation enthalpies by 0.06 eV per atom and volumes by 1.6% on average. Its competing phases and elements may have used any of our builds. Put on one zero, their energies agreed within 0.13 meV per atom in nine of ten, but about one magnetic run in fifty ended in another state."}, "notes": ["A learned potential took the relaxation's first steps, and DFT finished it. No distortion of lower symmetry was looked for, except any that an order of spins or orbitals brings, so the crystal may be unstable against one.", "The values with spin–orbit coupling rest on a further run, with no atom moved. All the others leave it out.", "The hull is built from a list of measured and predicted phases of these elements, in the same method. Most of those were relaxed by a learned potential and then loosely by DFT, which in a few left the potential's cell as it was.", "In our tests the cohesive energies of 22 transition metals missed by 0.4 eV per atom on average, and a compound carries its elements' errors in proportion.", "The states at the Fermi level are averaged over about 0.1 eV.", "The formation energy is relative to fcc Ca, fcc Ir, hcp Cd and N₂ molecules.", "Our list of phases has no other structure of this formula, so none was compared."], "structure": {"cell": {"a": 5.082, "c": 3.795}, "sites": [["Ca", "2e", 0, 0.5, 0.5], ["Ir", "1a", 0, 0, 0], ["Cd", "1c", 0.5, 0.5, 0], ["N", "1b", 0, 0, 0.5]], "relaxed_in": "r²SCAN", "before_relaxation": {"source": "a calculated one from the Open Quantum Materials Database", "space_group": "P4/mmm", "cell": {"a": 5.084, "c": 3.826}, "sites": [["Ca", "2e", 0, 0.5, 0.5], ["Ir", "1a", 0, 0, 0], ["Cd", "1c", 0.5, 0.5, 0], ["N", "1b", 0, 0, 0.5]]}}, "values": {"formation_energy_eV_per_atom": -0.655, "energy_above_hull_meV_per_atom": 5, "cohesive_energy_eV_per_atom": 4.08, "band_gap_eV": 0.0, "states_at_fermi_level_per_eV_per_atom": 0.25, "unenhanced_sommerfeld_coefficient_mJ_per_K2_per_mol_of_atoms": 0.58, "density_g_per_cm3": 6.76, "volume_Å3_per_atom": 19.6, "magnetic_order": "none", "formation_energy_with_spin_orbit_eV_per_atom": -0.65, "band_gap_with_spin_orbit_eV": 0.0, "states_at_fermi_level_with_spin_orbit_per_eV_per_atom": 0.25, "dimensions_of_bonding": 3, "is_polar": false, "nearest_neighbours_Å": {"Ir–N": 1.9, "Ca–N": 2.54, "Ca–Cd": 3.17}, "neighbours": {"Ca": "2 N at 2.54 Å (180° apart), 4 Ir at 3.17 Å and 4 Cd at 3.17 Å", "Ir": "2 N at 1.90 Å (180° apart), 8 Ca at 3.17 Å and 4 Cd at 3.59 Å", "Cd": "8 Ca at 3.17 Å and 4 Ir at 3.59 Å", "N": "2 Ir at 1.90 Å (180° apart) and 4 Ca at 2.54 Å [NIr₂Ca₄ octahedron]"}, "shortest_distances_of_other_pairs_Å": {"Ca–Ca": 3.59, "Ir–Ir": 3.8, "Cd–Cd": 3.8}, "lowest_mixture_of_other_formulas": [{"formula": "Ca3N2", "space_group": "Ia-3", "share_of_atoms": 0.333, "formation_energy_eV_per_atom": -0.953, "structure_is_from": "the Materials Project"}, {"formula": "CaCd3", "space_group": "Pnma", "share_of_atoms": 0.267, "formation_energy_eV_per_atom": -0.308, "structure_is_by_analogy": true}, {"formula": "CaIr2", "space_group": "P6_3/mmc", "share_of_atoms": 0.2, "formation_energy_eV_per_atom": -0.545, "structure_is_by_analogy": true}, {"formula": "CaIrN", "space_group": "P4_2/mmc", "share_of_atoms": 0.2, "formation_energy_eV_per_atom": -0.755, "structure_is_from": "OQMD"}], "energy_above_that_mixture_meV_per_atom": 5}, "notes_on_the_results": {"notes": ["No lower state came from starting with parallel spins."]}, "run_times": {"relaxation_and_ground_state": ["The learned potential PET-MAD, first guess at the structure, which DFT may not use (5 atoms): 7 s on 4 vCPUs (AMD EPYC).", "r²SCAN single point, 5 runs (5 atoms): from 4 s (300 k-points, light settings) to 15 s (300 k-points, spin-polarised, light settings) on 4 vCPUs, summing to 35 s.", "r²SCAN relaxation (5 atoms, 350 k-points, 5 steps): 7 s on 4 vCPUs (AMD EPYC).", "r²SCAN single point with band energies (5 atoms, 432 k-points, bands at 213 k-points): 8 s on 4 vCPUs (AMD EPYC).", "r²SCAN single point with density of states (5 atoms, 250 k-points, 2,000-point k-mesh for the density of states): 8 s on 4 vCPUs (AMD EPYC).", "r²SCAN+SOC single point with density of states (5 atoms, 250 k-points, 2,000-point k-mesh for the density of states): 9 s on 16 vCPUs (AMD EPYC).", "Together these used 6.7 vCPU-minutes."]}}